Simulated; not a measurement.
{"formula": "Hf9In2Ga", "space_group": "P4/mmm", "property": "relaxed structure and formation energy", "method": {"name": "r²SCAN", "program": "dft", "known_error": "On alloys and other crystals with few anions or none in our tests, it missed measured formation enthalpies by 0.05 eV per atom and volumes by 1.5% on average. Its competing phases and elements may have used any of our builds. Put on one zero, their energies agreed within 0.13 meV per atom in nine of ten, but about one magnetic run in fifty ended in another state."}, "notes": ["A learned potential took the relaxation's first steps, and DFT finished it. No distortion of lower symmetry was looked for, except any that an order of spins or orbitals brings, so the crystal may be unstable against one.", "The values with spin–orbit coupling rest on a further run, with no atom moved. All the others leave it out.", "The hull is built from a list of measured and predicted phases of these elements, in the same method. Most of those were relaxed by a learned potential and then loosely by DFT, which in a few left the potential's cell as it was.", "In our tests the cohesive energies of 22 transition metals missed by 0.4 eV per atom on average, and a compound carries its elements' errors in proportion.", "The states at the Fermi level are averaged over about 0.1 eV.", "A label such as Hf1 counts that element's sites, in the structure's order.", "The formation energy is relative to hcp Hf, tetragonal In and α-Ga.", "Our list of phases has no other structure of this formula, so none was compared."], "values": {"formation_energy_eV_per_atom": -0.205, "energy_above_hull_meV_per_atom": 35, "cohesive_energy_eV_per_atom": 5.61, "band_gap_eV": 0.0, "states_at_fermi_level_per_eV_per_atom": 0.72, "unenhanced_sommerfeld_coefficient_mJ_per_K2_per_mol_of_atoms": 1.69, "density_g_per_cm3": 12.59, "volume_Å3_per_atom": 20.94, "magnetic_order": "none", "formation_energy_with_spin_orbit_eV_per_atom": -0.202, "band_gap_with_spin_orbit_eV": 0.0, "states_at_fermi_level_with_spin_orbit_per_eV_per_atom": 0.73, "dimensions_of_bonding": 3, "is_polar": false, "nearest_neighbours_Å": {"Hf–Ga": 3.03, "Hf–Hf": 3.03, "Hf–In": 3.1}, "neighbours": {"Hf1": "8 Hf at 3.03 Å and 4 Ga at 3.10 Å [cuboctahedron]", "Hf2": "8 Hf (4 at 3.10 and 4 at 3.12 Å) and 4 In at 3.12 Å [cuboctahedron]", "Hf3": "4 In at 3.10 Å and 8 Hf at 3.12 Å [cuboctahedron]", "Hf4": "8 Hf (2 at 3.03, 4 at 3.10 and 2 at 3.12 Å), 2 Ga at 3.03 Å and 2 In at 3.13 Å [cuboctahedron]", "In": "12 Hf (4 at 3.10, 4 at 3.12 and 4 at 3.13 Å) [cuboctahedron]", "Ga": "12 Hf (8 at 3.03 and 4 at 3.10 Å) [cuboctahedron]"}, "lowest_mixture_of_other_formulas": [{"formula": "Hf3In", "space_group": "I4/mmm", "share_of_atoms": 0.667, "formation_energy_eV_per_atom": -0.185, "structure_is_by_analogy": true}, {"formula": "Hf2Ga", "space_group": "I4/mcm", "share_of_atoms": 0.25, "formation_energy_eV_per_atom": -0.466, "structure_is_from": "the Materials Project"}, {"formula": "Hf", "share_of_atoms": 0.083}], "energy_above_that_mixture_meV_per_atom": 35}, "structure": {"cell": {"a": 4.377, "c": 13.117}, "sites": [["Hf", "1a", 0, 0, 0], ["Hf", "2e", 0, 0.5, 0.5], ["Hf", "2g", 0, 0, 0.33], ["Hf", "4i", 0, 0.5, 0.1602], ["In", "2h", 0.5, 0.5, 0.3305], ["Ga", "1c", 0.5, 0.5, 0]], "relaxed_in": "r²SCAN", "before_relaxation": {"source": "a calculated one from the Alexandria database", "space_group": "P4/mmm", "cell": {"a": 4.395, "c": 13.162}, "sites": [["Hf", "1a", 0, 0, 0], ["Hf", "2e", 0, 0.5, 0.5], ["Hf", "2g", 0, 0, 0.3302], ["Hf", "4i", 0, 0.5, 0.1602], ["In", "2h", 0.5, 0.5, 0.3306], ["Ga", "1c", 0.5, 0.5, 0]]}}, "notes_on_the_results": {"notes": ["No lower state came from starting with parallel or opposed spins. The first, coarse run had moments, which died in the relaxation."]}, "run_times": {"relaxation_and_ground_state": ["The learned potential PET-MAD, first guess at the structure, which DFT may not use (12 atoms): 10 s on 4 vCPUs (AMD EPYC).", "r²SCAN single point, 22 runs (12 atoms): from 18 s (128 k-points, light settings) to 92 s (128 k-points, spin-polarised, light settings) on 4 vCPUs (Intel Xeon), summing to 17 min.", "r²SCAN relaxation, 2 runs (12 atoms, 144 k-points, spin-polarised, 5 steps): 21 to 29 s each on 16 vCPUs (Intel Xeon).", "r²SCAN single point with band energies (12 atoms, 243 k-points, bands at 111 k-points): 9 s on 16 vCPUs (AMD EPYC).", "r²SCAN single point with density of states (12 atoms, 147 k-points, 1,176-point k-mesh for the density of states): 16 s on 16 vCPUs (Intel Xeon).", "r²SCAN+SOC single point with density of states (12 atoms, 147 k-points, 1,176-point k-mesh for the density of states): 2.1 min on 16 vCPUs (Intel Xeon).", "Together these used 2.1 vCPU-hours."]}}